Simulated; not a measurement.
{"formula": "W2N3", "space_group": "P6_3/mmc", "property": "a calculation that gave no result", "of": {"calculation": "quasi-harmonic phonons", "settings": {"functional": "r2SCAN", "axes": true}}, "method": {"name": "quasi-harmonic phonons, for the crystal as relaxed in r²SCAN+rVV10", "program": "dft"}, "notes": ["The remaining notes are on the crystal's structure and ground state.", "A real form can lie above another if it is made at high pressure or temperature. DFT can also misrank two forms, as r²SCAN puts rutile above anatase, and hcp Co above bcc."], "structure": {"cell": {"a": 2.889, "c": 15.406}, "sites": [["W", "4f", "1/3", "2/3", 0.6553], ["N", "2c", "1/3", "2/3", 0.25], ["N", "4f", "1/3", "2/3", 0.0833]], "relaxed_in": "r²SCAN+rVV10", "starting_structure": "a calculated one from the Materials Project"}, "ground_state": {"method": "r²SCAN+rVV10", "program": "dft", "energy_above_hull_meV_per_atom": 380, "magnetic_order": "none"}, "notes_on_the_results": {"notes": ["The expansion isn't settled, since at the volume that the crystal has at rest there is an imaginary mode of 3i cm⁻¹ at Γ, which has 90% of its kinetic energy on W. The energy's lowest curvature along any of the modes is −0.002 eV/Å², which here the atoms' finite shifts or the k-points could feign, so whether the crystal is unstable isn't known.", "The remaining notes are on the crystal's structure and ground state.", "The crystal lies 380 meV per atom above another structure of this formula, one from the Materials Project in space group Cm."]}, "run_times": {"this_calculation": ["The learned potential PET-OMAD, relaxation, and quasi-harmonic phonons in supercells (10-atom unit cell): 2.5 min on 4 vCPUs (AMD EPYC).", "The learned potential PET-MAD, relaxation, and quasi-harmonic phonons in supercells (10-atom unit cell): 3.5 min on 4 vCPUs (AMD EPYC).", "The learned potential PET-OMat, relaxation, and quasi-harmonic phonons in supercells (10-atom unit cell): 2.4 min on 4 vCPUs (AMD EPYC).", "r²SCAN+rVV10 single point (10 atoms, 675 k-points): 10 s on 4 vCPUs (AMD EPYC).", "r²SCAN+rVV10 single point, 13 runs (10 atoms, 675 k-points): 7 to 21 s each on 4 vCPUs, summing to 2.6 min.", "r²SCAN+rVV10 single point, 88 runs: from 6 s (10 atoms, 288 k-points) to 1.9 min (30 atoms, 100 k-points) on 16 vCPUs, summing to 55 min.", "Together these used 16 vCPU-hours."]}}